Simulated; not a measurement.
{"formula": "InTaO4", "space_group": "P2/c", "property": "surface energy and band edges", "of": {"face": "(1 1 -1)", "termination": "O, with O at 0.17 Å and O at 0.43 Å beneath it as cut"}, "method": {"name": "r²SCAN on a slab, with HSE06 for the band edges that are marked so", "program": "dft", "known_error": "In our tests on ten faces, ionisation energies were on average 0.4 eV off in HSE06 and 0.8 in r²SCAN, and up to 1.1 and 1.7 too low (MgO), and seven faces' affinities 0.3 and 0.4 eV off on average, and up to 0.9 and 1.2; the surface energy is untested."}, "notes": ["The band edges are the crystal's own, and leave out the face's states in the gap.", "The cut breaks 8.4 In–O (2.13 to 2.23 Å) and 4.2 Ta–O (1.99 Å) bonds per nm², for the two new faces together.", "The slab is bare and stoichiometric. A learned potential (PET-OMat) chose its cut and starting positions, from which r²SCAN relaxed it, with its middle held. A reconstruction may have been missed.", "The values leave out spin–orbit coupling.", "The remaining notes are on the crystal's structure and ground state.", "In a wide-gap oxide of Ti, V, Nb, Ta, Mo or W, the gap in r²SCAN is typically 0 to 15% below the measured edge of absorption, by our tests."], "structure": {"cell": {"a": 4.843, "b": 5.799, "c": 5.168, "beta": 91.31}, "sites": [["In", "2e", 0, 0.1772, 0.25], ["Ta", "2f", 0.5, 0.6733, 0.25], ["O", "4g", 0.2404, 0.1202, 0.5994], ["O", "4g", 0.2856, 0.3969, 0.0633]], "relaxed_in": "r²SCAN", "starting_structure": "a measured one from the Crystallography Open Database", "slab": {"atoms": 72, "thickness_A": 18.3, "surface_cell": {"a": 7.0, "b": 7.56, "gamma": 115.6}}}, "values": {"surface_energy_J_per_m2": 1.08, "ionisation_energy_eV": 7.75, "electron_affinity_eV": 3.49, "ionisation_energy_hse06_eV": 8.51, "electron_affinity_hse06_eV": 3.18, "gap_at_face_eV": 3.64, "filled_surface_states_above_valence_top_eV": 0.39, "empty_surface_states_below_conduction_bottom_eV": 0.23, "tensile_surface_stress_averaged_over_directions_N_per_m": 2.1, "outer_atoms_move_out_from_slab_middle_A": {"O": -0.08}}, "ground_state": {"method": "r²SCAN", "program": "dft", "energy_above_hull_meV_per_atom": 0, "magnetic_order": "none"}, "run_times": {"this_property": ["The learned potential PET-OMat, first guess at the structure, which DFT may not use (12 atoms): 7 s on 4 vCPUs (Intel Xeon).", "The learned potential PET-OMat, screening and relaxations of candidate slabs, 3 runs (at most 128 atoms): from 64 s (1 face) to 8.5 min (14 faces) on 16 vCPUs (AMD EPYC), summing to 11 min.", "r²SCAN relaxation in a fixed cell, 6 runs (cell with vacuum): from 22 s (24 atoms, 16 k-points, 6 steps) to 3.2 min (72 atoms, 9 k-points, 6 steps) on 16 vCPUs, summing to 6.3 min.", "r²SCAN single point, 7 runs: from 12 s (24 atoms, 20 k-points, cell with vacuum) to 66 s (48 atoms, 4 k-points, cell with vacuum) on 4 vCPUs, summing to 2.7 min.", "r²SCAN single point, 5 runs (cell with vacuum): from 10 s (36 atoms, 20 k-points) to 31 s (48 atoms, 9 k-points) on 16 vCPUs, summing to 87 s.", "r²SCAN single point with band energies, 3 runs (cell with vacuum): from 23 s (36 atoms, 20 k-points, bands at 38 k-points) to 81 s (72 atoms, 9 k-points, bands at 20 k-points) on 16 vCPUs, summing to 2.4 min.", "r²SCAN single point with band energies, 2 runs (12 atoms, bands at 1 k-point): 5 s (36 k-points) and 6 s (54 k-points) on 4 vCPUs (Intel Xeon).", "HSE06 single point with band energies (12 atoms, 36 k-points, bands at 8 k-points): 40 s on 16 vCPUs (Intel Xeon).", "HSE06 single point, 3 runs (cell with vacuum): from 75 s (24 atoms, 9 k-points) to 7.5 min (48 atoms, 4 k-points) on 16 vCPUs (AMD EPYC), summing to 10 min.", "Together these used 8.7 vCPU-hours.", "These runs were for 3 cuts of its faces together."]}}